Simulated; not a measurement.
{"formula": "CsBa2Ta3O10", "space_group": "P4/mmm", "property": "point defect", "of": {"defect": "La on Ba's site"}, "method": {"name": "HSE06 supercell at one k-point, with the atoms held where r²SCAN left them after a search in PBEsol, and corrected for its size", "program": "VASP 6.6.1, with our DFT code for the band gap and the permittivities, and pydefect 0.10.1 for the correction"}, "notes": ["Charges from +1 to −1 were calculated, in a supercell of 128 atoms whose images lie 11.2 Å apart. There, at one mean-value k-point, away from Γ, VASP relaxed ten defect structures with PBEsol, and then, with r²SCAN, the best at each charge that the defect held. A relaxation stops, often at its first step in the second functional, once it is predicted to gain under 4 meV more in the first or 8 meV in the second, and that gain is counted. One that runs out of steps may have up to 50 meV left. The size correction (after Kumagai and Oba) uses a static permittivity of 15 to 35 by axis.", "Only the nearest neighbours are listed, so longer bonds may be left out.", "A shallow level's depth isn't the hybrid's own, since the model takes its mass and permittivity from the study in r²SCAN. In such a compound of Ta, HSE06's gap may be too wide as well as too narrow, and the levels' depths err with it.", "The remaining notes are on the crystal's structure and ground state.", "The gap in r²SCAN is typically 20 to 30% too narrow, by our tests."], "caution": "Some of these results are doubtful; see the notes after them.", "structure": {"cell": {"a": 3.963, "c": 15.901}, "sites": [["Cs", "1a", 0, 0, 0], ["Ba", "2g", 0, 0, 0.3566], ["Ta", "1d", 0.5, 0.5, 0.5], ["Ta", "2h", 0.5, 0.5, 0.2109], ["O", "2e", 0, 0.5, 0.5], ["O", "2h", 0.5, 0.5, 0.1001], ["O", "2h", 0.5, 0.5, 0.376], ["O", "4i", 0, 0.5, 0.2357]], "relaxed_in": "r²SCAN", "starting_structure": "a calculated one, made by putting other elements into a structure from the Materials Project or the Crystallography Open Database and relaxing it with the learned potential PET-OMat"}, "values": {"host_band_gap_eV": 3.38, "stable_charges": [1, 0], "transition_levels": [{"charges": "+1/0", "above_valence_band_eV": 3.38, "below_conduction_band_eV": 0.0, "kind": "shallow donor"}]}, "ground_state": {"method": "r²SCAN", "program": "our DFT code", "energy_above_hull_meV_per_atom": 0, "magnetic_order": "none"}, "notes_on_the_results": {"notes": ["VASP then ran HSE06 on two of the defect's structures and on the perfect cell, with the atoms held. Those are the states that were stable in r²SCAN or might become so, with any other spin that lay lowest in PBEsol but that neither of the two could hold, and the hybrid hasn't tested any other charge. The valence-band top is the perfect cell's highest level, moved by r²SCAN's step from its k-point to the true top, and the gap of 3.4 eV is HSE06's by our DFT code. These values leave out spin–orbit coupling, which hardly changes the ground state's gap.", "As the Fermi level rises through the gap, the defect's charge goes from +1 to 0. (+1/0) is shallow: no deeper state of its electron was found, and a hydrogen-like model with a calculated band mass of 0.44 free-electron masses binds it by under 0.01 eV. No negative state was found to be stable in the gap.", "Counting from the valence-band top, the study from r²SCAN's energies, in the same gap, has (+1/0) shallow, under 0.01 eV from the conduction-band bottom by a hydrogen-like model.", "At a charge of +1, it has 12 O at 2.53 to 3.17 Å, where Ba had 12 O at 2.76 to 3.02 Å.", "Where La has a partly filled d or f shell, its levels are less sure, since its structures and spins come from semilocal functionals, and a hybrid too can misplace such a shell. At a charge of −1 the extra electrons spread widely from each of the search's usual starting structures that settled in PBEsol, whose conduction band lies too low. So four distorted starting structures were relaxed again at a k-point where that band lies 1.02 eV higher. None gave a settled structure with those electrons localised in the gap. A DX centre isn't ruled out."], "on_the_method": {"known_error": "Twenty donors' levels were 0.13 eV from measured ones on average, but the eight deeper than 0.1 eV were 0.3 off and the worst 1.2."}}, "run_times": {"this_property": ["Our DFT code, HSE06 single point with band energies (16 atoms, 36 k-points, bands at 3 k-points): 77 s on 16 vCPUs (Intel Xeon).", "Our DFT code, r²SCAN single point with band energies (16 atoms, 98 k-points, bands at 4 k-points): 19 s on 4 vCPUs (Intel Xeon).", "Our DFT code, r²SCAN DFPT Γ-point phonons, permittivity and Born charges with their ground state (16 atoms, 64 k-points, further k-points of its own for the field's response): 50 s on 16 vCPUs (Intel Xeon).", "pydefect, finite-size charge corrections, 12 runs: 2 to 5 s each on 4 vCPUs, summing to 42 s.", "Its runs, timed or not, include those on the perfect crystal, and the semilocal search for the defect's structures."]}}